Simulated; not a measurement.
{"formula": "Ba3Ta2S8", "space_group": "R-3m", "property": "refractive index and optical absorption", "method": {"name": "r²SCAN+rVV10 by independent particles, moved to HSE06's gap, without excitons, local fields, phonons or spin–orbit coupling", "program": "dft", "known_error": "In our tests on 54 crystals with direct gaps over 1.2 eV, it missed the refractive index measured below the gap by 3% on average, while Abbe numbers were about a quarter too high, and absorption near the edge was often only half the measured."}, "notes": ["The onsets share the error of HSE06's gap. In our tests on 150 semiconductors to which it gave 1 to 4 eV, HSE06 missed the measured gap by 0.3 eV on average, and was up to about 1 eV too narrow in ionic ones.", "Coordinates of k are in the reciprocal axes of the conventional cell.", "The remaining notes are on the crystal's structure and ground state.", "The gap in r²SCAN+rVV10 is typically 20 to 30% too narrow, by our tests."], "values": {"refractive_index_at_long_wavelengths": 2.37, "electronic_permittivity": 5.62, "refractive_index_at_589_nm": 2.53, "refractive_index_at_589_nm_by_polarisation": {"across c": 2.54, "along c": 2.51}, "birefringence_at_long_wavelengths": 0.007, "birefringence_at_589_nm": 0.025, "abbe_number": 11, "onset_of_direct_absorption_at_1_per_μm_eV": 3.37, "onset_above_band_gap_eV": 0.27, "onset_of_direct_absorption_at_10_per_μm_eV": 3.5, "direct_absorption_at_589_nm_per_μm": 0, "efficiency_of_an_ideal_solar_cell_0.5_μm_thick_by_direct_absorption_percent": 1.7}, "structure": {"cell": {"a": 6.885, "c": 26.408}, "sites": [["Ba", "3a", 0, 0, 0], ["Ba", "6c", 0, 0, 0.2064], ["Ta", "6c", 0, 0, 0.4065], ["S", "6c", 0, 0, 0.321], ["S", "18h", 0.1572, 0.8428, 0.1043]], "relaxed_in": "r²SCAN+rVV10", "starting_structure": "a calculated one from the Alexandria database"}, "ground_state": {"method": "r²SCAN+rVV10", "program": "dft", "energy_above_hull_meV_per_atom": 29, "magnetic_order": "none"}, "notes_on_the_results": {"notes": ["Every transition is moved up by 0.56 eV, which makes the least direct gap 3.33 eV, as in HSE06. The band gap in HSE06 is 3.10 eV, and without phonons nothing is absorbed between the two.", "The transition across r²SCAN+rVV10's least direct gap, at the zone-boundary point k = (0, 0, 1.5), is forbidden or nearly so: its Kane energy 2|p|²/m is under 0.01 eV. The first transition at that point whose mean Kane energy is 1 eV or more lies 0.27 eV higher.", "Some polarisation reaches 1 per μm at 3.37 eV, and at 3.54 eV all of them do, a spread of 0.17 eV. By axis, it is first reached at 3.37 eV across c and 3.54 eV along c.", "Up to 10 eV, the mean ε₂, smoothed, has peaks of 7.1 at 4.0 eV, 7.5 at 4.6 eV and 6.6 at 6.2 eV.", "Sunlight (AM1.5G) offers 1.3 mA/cm² above the band gap of 3.10 eV, of which a film 500 nm thick on a mirror, with no reflection at its front, absorbs 0.7 by direct transitions. With only the radiative loss of a perfect absorber with that gap, a film's efficiency would be 1.7%.", "The remaining notes are on the crystal's structure and ground state.", "The crystal lies 29 meV per atom above another structure of this formula, a measured one (COD 1530515) in space group P2/m."]}, "run_times": {"this_property": ["HSE06 single point with band energies (13 atoms, 36 k-points, bands at 3 k-points): 23 s on 16 vCPUs (AMD EPYC).", "r²SCAN+rVV10 single point with independent-particle optics, 2 runs (13 atoms, 4×4×4 k-mesh): 28 s (1 k-point for the optics, 53 empty bands) and 10 min (90 empty bands) on 4 vCPUs (AMD EPYC).", "Together these used 48 vCPU-minutes."]}}